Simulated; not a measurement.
{"formula": "PdCuSb2", "space_group": "P-3m1", "property": "Mössbauer parameters", "of": {"nucleus": "121Sb"}, "method": {"name": "r²SCAN", "program": "dft", "known_error": "In our tests its isomer shifts missed 16 measured ones by 0.5 mm/s on average, and its quadrupole couplings missed 83 measured ones of various elements, three of them Sb's, by 10% in the median."}, "notes": ["The parameters are for atoms at rest. Velocities are for the γ ray of 37.13 keV. The coupling is eQVzz, for the ground level's tabulated quadrupole moment Q of −543 mb (Stone, IAEA, INDC(NDS)-0833, 2021).", "The isomer shift is against InSb, from the density at the nucleus by a straight line that is fitted to the measured shifts of 16 sites. In our tests that line put InSb itself at +0.47 mm/s, and not at zero. How well it ranks similar crystals hasn't been tested.", "Spin–orbit coupling is left out, which can move the gradients at and beside Sb. In our tests it moved some heavy elements' by next to nothing, and Bi's in Bi₂Se₃ by over half."], "values": {"sites": {"Sb": {"isomer_shift_mm_per_s": -1.3, "quadrupole_coupling_mm_per_s": -2.45, "Vzz_1e21_V_per_m2": 5.6, "asymmetry": 0, "Vzz_axis": "along c"}}}, "structure": {"cell": {"a": 4.184, "c": 5.286}, "sites": [["Pd", "1a", 0, 0, 0], ["Cu", "1b", 0, 0, 0.5], ["Sb", "2d", "1/3", "2/3", 0.2483]], "relaxed_in": "r²SCAN", "starting_structure": "a calculated one, made by putting other elements into a structure from the Materials Project or the Crystallography Open Database and relaxing it with the learned potential PET-OMat"}, "ground_state": {"method": "r²SCAN", "program": "dft", "energy_above_hull_meV_per_atom": 45, "magnetic_order": "none"}, "notes_on_the_results": {"notes": ["By Löwdin's projections, Sb's valence shell holds 1.77 s and 3.42 p electrons, of which the p orbital along the axis of Vzz holds 1.10 electrons, and the two across it 1.16 each on average. These counts move charge from anions to cations, so they compare only between sites with like neighbours, and to about 0.03 electron. In our tests an imbalance of under 0.2 electron followed the gradient poorly. In a few test crystals an s electron was worth about −19 mm/s of shift, and a p electron +1."]}, "run_times": {"this_property": ["r²SCAN single point with electric field gradients, 2 runs (4 atoms): 12 s (6,174 k-points) and 24 s (13,122 k-points) on 16 vCPUs (AMD EPYC).", "r²SCAN single point (4 atoms, 3,159 k-points): 21 s on 4 vCPUs (AMD EPYC).", "Together these used 11 vCPU-minutes."]}}